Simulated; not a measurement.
{"formula": "Rb2LuScS4", "space_group": "P-3m1", "property": "electric field gradients and quadrupole couplings", "method": {"name": "r²SCAN+rVV10", "program": "dft", "known_error": "In our tests on 74 crystals, 83 quadrupole couplings of various elements lay typically 10% from the measured ones, and within 25% four times in five, though small ones can be far off."}, "notes": ["The gradients are for atoms at rest. Vzz is the tensor's principal value of largest size. A coupling is the size of eQVzz/h, for the isotope's tabulated quadrupole moment Q (Stone, IAEA, INDC(NDS)-0833, 2021). A site's number counts its element's sites in the structure's order.", "Spin–orbit coupling is left out, which can move the gradients at and beside Lu. In our tests it moved some heavy elements' by next to nothing, and Bi's in Bi₂Se₃ by over half.", "The remaining notes are on the crystal's structure and ground state.", "The gap in r²SCAN+rVV10 is typically 20 to 30% too narrow, by our tests."], "structure": {"cell": {"a": 3.89, "c": 15.142}, "sites": [["Rb", "2d", "1/3", "2/3", 0.2531], ["Lu", "1a", 0, 0, 0], ["Sc", "1b", 0, 0, 0.5], ["S", "2d", "1/3", "2/3", 0.5906], ["S", "2d", "1/3", "2/3", 0.9029]], "relaxed_in": "r²SCAN+rVV10", "starting_structure": "a calculated one from the Open Quantum Materials Database"}, "values": {"sites": {"Rb": {"Vzz_1e21_V_per_m2": -8.91, "asymmetry": 0.0, "isotope": "87Rb", "quadrupole_coupling_size_MHz": 28.8, "highest_NQR_line_MHz": 14.4}, "Lu": {"Vzz_1e21_V_per_m2": 2.49, "asymmetry": 0.0, "isotope": "175Lu", "quadrupole_coupling_size_MHz": 210, "highest_NQR_line_MHz": 45.0}, "Sc": {"Vzz_1e21_V_per_m2": 0.89, "asymmetry": 0.0, "Vzz_axis": "along c", "isotope": "45Sc", "quadrupole_coupling_size_MHz": 4.74, "highest_NQR_line_MHz": 1.02}, "S1": {"Vzz_1e21_V_per_m2": -0.95, "asymmetry": 0.0, "isotope": "33S", "quadrupole_coupling_size_MHz": 1.59, "highest_NQR_line_MHz": 0.793}, "S2": {"Vzz_1e21_V_per_m2": 0.119, "asymmetry": 0.0, "isotope": "33S", "quadrupole_coupling_size_MHz": 0.2, "highest_NQR_line_MHz": 0.1}}}, "ground_state": {"method": "r²SCAN+rVV10", "program": "dft", "energy_above_hull_meV_per_atom": 4, "magnetic_order": "none"}, "run_times": {"this_property": ["r²SCAN+rVV10 single point with electric field gradients (8 atoms, 225 k-points): 15 s on 4 vCPUs (Intel Xeon)."]}}